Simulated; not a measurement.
{"material": "Al0.67Sc0.33N with Zn on 8.33% of the cation sites and O on 8.33% of the anion sites, stress-free", "series": ["Wurtzites with 4 Zn on cation sites and 4 O on anion sites, in a cell of 48 formula units, stress-free: the host changes", "Al0.67Sc0.33N with 4 X on cation sites and 4 O on anion sites, in a cell of 48 formula units, stress-free: the element X changes", "Al0.67Sc0.33N with n Zn on cation sites and n O on anion sites, in a cell of 48 formula units, stress-free: the number n changes"], "method": "Plane-wave PAW DFT in our DFT code, with static nuclei, in a neutral periodic cell of 48 formula units, Al28Sc16Zn4N44O4. Structures were searched with the learned potential PET-MAD, which also proposed the steps, and relaxed on r²SCAN+rVV10's forces at the k-point (¼, ¼, ¼). Values in r²SCAN, PBEsol and LDA are each relaxed again in that functional, on its own lattice, and HSE06's are single points on the r²SCAN+rVV10 structures. Energies, gaps and charges are taken on four k-points that include Γ, after a search for lower electronic states, which also tries spin in the main method, and in the others if the gap is narrow. A gap is between the last filled and the first empty level there, a defect's included. The smooth cutoff is centred at 570 eV, or 510 eV in HSE06. The cell's size and c/a are free, and it keeps its hexagonal or cubic shape. The cations are in one fixed quasi-random arrangement. Coordinations are Hoppe's effective ones, with their weighted bond lengths. PET-MAD tried each compensating vacancy or guest anion on each site in turn, separately in each stress-free phase. The layered structure is the wurtzite's own cell, relaxed with each column's mean buckling held at zero, so it needn't be a minimum. Rock salt and zinc blende have a quasi-random arrangement of their own. Two cells' levels are lined up by the mean electrostatic potential at their N atoms. There is no vibrational, surface or interface energy.", "known_errors": ["The checks against measurements give mean differences, for r²SCAN+rVV10 unless another method is named. Our marks were set beforehand. A value's is in brackets, and changes between compositions or stresses have to be within 50% of their size, with 80% going the right way.", "The lattice constant a, against AlScN and GaScN films: 0.8% off on 13 values (mark 1%); the changes are 31% off; 9 of 9 go the right way. This met our marks.", "The ratio c/a, against AlScN, AlBN, GaScN and ZnMgO films: 0.9% off on 20 values (mark 1.5%); the changes are 33% off; 12 of 12 go the right way. This met our marks.", "The HSE06 gap, against AlScN, AlBN, AlYN and ZnMgO films: 12% off on 13 values (mark 10%); the changes are 39% off; 7 of 8 go the right way. This missed our marks.", "The dopant's share past which rock salt is lower than wurtzite, against where it first appears in films: 33% off on 4 values (mark 25%). This missed our marks. It's 49% against 35 to 40% in AlScN, 37% against 58% in ZnMgO, and 19% against 30% in AlCrN.", "Other dopants weren't checked, nor the effects of vacancies or strain.", "VASP's r²SCAN+rVV10 differs by 1% on 7 energies (of 339 meV per formula unit on average).", "In undoped crystals, on 33 energies (of 350 meV per formula unit on average), the differences from the RPA are 3% for r²SCAN+rVV10, 5% for r²SCAN, 9% for PBEsol, 6% for LDA and 4% for HSE06.", "A doped cell's stress-free phases are searched twice, the second time harder. So a lower form may remain.", "Another quasi-random arrangement of the dopants changed 36 energies between phases by 5% on average, and 27 meV per formula unit at most."], "energy_over_the_wurtzite_phase_meV_per_formula_unit": {"layered hexagonal (held flat)": {"r²SCAN+rVV10": 86.2, "r²SCAN": 95.6, "PBEsol": 57.1, "LDA": 49.8, "HSE06": 86.1, "methods_agree_on_the_sign": "yes"}, "rock salt": {"r²SCAN+rVV10": 119.4, "r²SCAN": 163.8, "PBEsol": 58.6, "LDA": 36.9, "HSE06": 135.9, "methods_agree_on_the_sign": "yes"}, "zinc blende": {"r²SCAN+rVV10": 106.1, "r²SCAN": 103.6, "PBEsol": 100.8, "LDA": 106.6, "HSE06": 109.3, "methods_agree_on_the_sign": "yes"}}, "lowest_of_these": {"r²SCAN+rVV10": "wurtzite", "r²SCAN": "wurtzite", "PBEsol": "wurtzite", "LDA": "wurtzite", "HSE06": "wurtzite"}, "changes": {"from": "AlN with Sc on 33.3% of the cation sites, stress-free", "the layered hexagonal (held flat) phase's energy over the wurtzite phase's, in meV per formula unit": {"r²SCAN+rVV10": 10.6, "r²SCAN": 9.3, "PBEsol": 16.4, "LDA": 18.8, "HSE06": 12.0, "methods_agree_on_the_sign": "yes"}, "the rock salt phase's energy over the wurtzite phase's, in meV per formula unit": {"r²SCAN+rVV10": 17.5, "r²SCAN": 16.4, "PBEsol": 32.2, "LDA": 33.6, "HSE06": 26.9, "methods_agree_on_the_sign": "yes"}, "the zinc blende phase's energy over the wurtzite phase's, in meV per formula unit": {"r²SCAN+rVV10": 2.5, "r²SCAN": 1.5, "PBEsol": 1.9, "LDA": 3.4, "HSE06": 2.4, "methods_agree_on_the_sign": "too close to tell"}, "the wurtzite phase's gap, in eV": {"r²SCAN+rVV10": -0.45, "r²SCAN": -0.45, "PBEsol": -0.41, "LDA": -0.45, "HSE06": -0.43, "methods_agree_on_the_sign": "yes"}, "the wurtzite phase's last filled and first empty levels, in eV": {"HSE06": [0.31, -0.12]}}, "phases": {"wurtzite": {"search": "PET-MAD relaxed 251 starts, of which 251 kept this phase, and r²SCAN+rVV10 refined 18.", "r²SCAN+rVV10": {"a_A": 3.284, "c_A": 4.945, "c_over_a": 1.506, "mean_u": 0.4034, "least_and_most_buckling_of_a_column_A": [0.28, 0.59], "volume_per_cation_site_A3": 23.1, "by_element": {"Al": {"coordination": 4.0, "bond_A": 1.903, "bader_charge_e": 2.5}, "Sc": {"coordination": 4.1, "bond_A": 2.072, "bader_charge_e": 1.9}, "Zn": {"coordination": 3.8, "bond_A": 2.029, "bader_charge_e": 1.09}, "N": {"coordination": 3.8, "bond_A": 1.947, "bader_charge_e": -2.25}, "O": {"coordination": 3.7, "bond_A": 2.015, "bader_charge_e": -1.46}}}, "r²SCAN": {"a_A": 3.286, "c_A": 4.969}, "PBEsol": {"a_A": 3.291, "c_A": 4.919}, "LDA": {"a_A": 3.268, "c_A": 4.857}, "gap_eV": {"r²SCAN+rVV10": 3.25, "r²SCAN": 3.3, "PBEsol": 2.78, "LDA": 2.69, "HSE06": 4.15}, "lowest_sites_found": [{"what": "O", "bonded_sites": ["Sc", "Sc", "Sc", "Zn"], "nearest_dopant_A": 2.0}, {"what": "O", "bonded_sites": ["Al", "Sc", "Sc", "Sc"], "nearest_dopant_A": 3.1}, {"what": "O", "bonded_sites": ["Sc", "Sc", "Sc", "Zn"], "nearest_dopant_A": 2.0}, {"what": "O", "bonded_sites": ["Al", "Sc", "Sc", "Zn"], "nearest_dopant_A": 1.9}]}, "layered hexagonal (held flat)": {"r²SCAN+rVV10": {"a_A": 3.427, "c_A": 4.339, "c_over_a": 1.266, "mean_u": 0.5, "least_and_most_buckling_of_a_column_A": [0.0, 0.0], "volume_per_cation_site_A3": 22.07, "by_element": {"Al": {"coordination": 4.4, "bond_A": 1.966, "bader_charge_e": 2.51}, "Sc": {"coordination": 4.8, "bond_A": 2.101, "bader_charge_e": 1.9}, "Zn": {"coordination": 4.5, "bond_A": 2.08, "bader_charge_e": 1.14}, "N": {"coordination": 4.5, "bond_A": 2.01, "bader_charge_e": -2.25}, "O": {"coordination": 4.2, "bond_A": 2.075, "bader_charge_e": -1.49}}}, "r²SCAN": {"a_A": 3.432, "c_A": 4.347}, "PBEsol": {"a_A": 3.432, "c_A": 4.325}, "LDA": {"a_A": 3.405, "c_A": 4.281}, "gap_eV": {"r²SCAN+rVV10": 1.96, "r²SCAN": 1.98, "PBEsol": 1.59, "LDA": 1.55, "HSE06": 2.8}, "last_filled_and_first_empty_levels'_shifts_from_the_wurtzite_phase_eV": {"HSE06": [0.97, -0.38]}}, "rock salt": {"search": "PET-MAD relaxed 251 starts, of which 251 kept this phase, and r²SCAN+rVV10 refined 18.", "r²SCAN+rVV10": {"a_A": 4.235, "volume_per_cation_site_A3": 18.99, "by_element": {"Al": {"coordination": 5.7, "bond_A": 2.057, "bader_charge_e": 2.52}, "Sc": {"coordination": 5.9, "bond_A": 2.166, "bader_charge_e": 1.9}, "Zn": {"coordination": 5.4, "bond_A": 2.15, "bader_charge_e": 1.16}, "N": {"coordination": 5.7, "bond_A": 2.096, "bader_charge_e": -2.26}, "O": {"coordination": 4.6, "bond_A": 2.08, "bader_charge_e": -1.62}}}, "r²SCAN": {"a_A": 4.242}, "PBEsol": {"a_A": 4.232}, "LDA": {"a_A": 4.196}, "gap_eV": {"r²SCAN+rVV10": 1.8, "r²SCAN": 1.83, "PBEsol": 1.36, "LDA": 1.27, "HSE06": 2.71}, "last_filled_and_first_empty_levels'_shifts_from_the_wurtzite_phase_eV": {"HSE06": [0.77, -0.67]}, "lowest_sites_found": [{"what": "O", "bonded_sites": ["Al", "Al", "Sc", "Sc", "Zn", "Zn"], "nearest_dopant_A": 2.1}, {"what": "O", "bonded_sites": ["Al", "Al", "Al", "Sc", "Sc", "Sc"], "nearest_dopant_A": 4.7}, {"what": "O", "bonded_sites": ["Al", "Al", "Al", "Al", "Sc", "Zn"], "nearest_dopant_A": 2.1}, {"what": "O", "bonded_sites": ["Al", "Al", "Al", "Sc", "Sc", "Zn"], "nearest_dopant_A": 2.1}]}, "zinc blende": {"search": "PET-MAD relaxed 251 starts, of which 251 kept this phase, and r²SCAN+rVV10 refined 18.", "r²SCAN+rVV10": {"a_A": 4.544, "volume_per_cation_site_A3": 23.45, "by_element": {"Al": {"coordination": 4.0, "bond_A": 1.908, "bader_charge_e": 2.48}, "Sc": {"coordination": 4.0, "bond_A": 2.061, "bader_charge_e": 1.88}, "Zn": {"coordination": 3.8, "bond_A": 2.018, "bader_charge_e": 1.08}, "N": {"coordination": 3.8, "bond_A": 1.95, "bader_charge_e": -2.23}, "O": {"coordination": 3.6, "bond_A": 2.01, "bader_charge_e": -1.45}}}, "r²SCAN": {"a_A": 4.551}, "PBEsol": {"a_A": 4.545}, "LDA": {"a_A": 4.506}, "gap_eV": {"r²SCAN+rVV10": 2.94, "r²SCAN": 2.97, "PBEsol": 2.55, "LDA": 2.53, "HSE06": 3.74}, "last_filled_and_first_empty_levels'_shifts_from_the_wurtzite_phase_eV": {"HSE06": [-0.1, -0.51]}, "lowest_sites_found": [{"what": "O", "bonded_sites": ["Al", "Sc", "Sc", "Zn"], "nearest_dopant_A": 2.0}, {"what": "O", "bonded_sites": ["Al", "Sc", "Sc", "Zn"], "nearest_dopant_A": 2.0}, {"what": "O", "bonded_sites": ["Sc", "Sc", "Sc", "Zn"], "nearest_dopant_A": 2.0}, {"what": "O", "bonded_sites": ["Sc", "Sc", "Zn", "Zn"], "nearest_dopant_A": 2.0}]}}, "r²SCAN+rVV10_structure_of_the_wurtzite_phase": {"cell_A": [[9.853, 0.0, 0.0], [0.0, 11.377, 0.0], [0.0, 0.0, 9.89]], "fractional_positions": {"Al": "0.9993 0.0095 0.0036; 0.1667 0.2424 0.0064; 0.9984 0.1588 0.2562; 0.9929 0.0066 0.5061; 0.1533 0.2524 0.5011; 0.9954 0.1668 0.7528; 0.1580 0.9264 0.2572; 0.9893 0.4931 0.5186; 0.9941 0.6707 0.7338; 0.1597 0.9219 0.7519; 0.3346 0.1695 0.2635; 0.5048 0.4045 0.2673; 0.5118 0.2463 0.5039; 0.3417 0.4964 0.0159; 0.5001 0.7503 0.0006; 0.5099 0.9210 0.2603; 0.5135 0.7514 0.5064; 0.5033 0.9138 0.7479; 0.8362 0.2402 0.0047; 0.6699 0.1602 0.2603; 0.6733 0.9984 0.5071; 0.8334 0.2486 0.5039; 0.6764 0.1629 0.7490; 0.8351 0.9219 0.2589; 0.6791 0.5024 0.5067; 0.8271 0.7518 0.5095; 0.6703 0.6717 0.7552; 0.8381 0.9229 0.7487", "Sc": "0.1596 0.4117 0.2306; 0.9983 0.4939 0.9628; 0.1616 0.7561 0.0001; 0.1567 0.7548 0.4934; 0.3325 0.9998 0.0057; 0.5034 0.2542 0.9980; 0.3356 0.9992 0.4860; 0.3297 0.1644 0.7363; 0.5081 0.4176 0.7367; 0.3383 0.6752 0.2455; 0.3295 0.4938 0.4807; 0.3351 0.6691 0.7449; 0.6686 0.9994 0.9944; 0.8313 0.4104 0.2296; 0.8330 0.7584 0.9911; 0.6685 0.6687 0.2425", "Zn": "0.1609 0.4050 0.7602; 0.9926 0.6793 0.2679; 0.8270 0.4069 0.7558; 0.6642 0.4994 0.9802", "N": "0.9968 0.0015 0.1964; 0.1652 0.2302 0.1995; 0.9943 0.1660 0.4458; 0.1425 0.4129 0.4440; 0.9992 0.0041 0.6963; 0.1494 0.2453 0.6896; 0.0020 0.1700 0.9470; 0.1817 0.4082 0.9802; 0.1623 0.7655 0.2112; 0.9807 0.6564 0.4727; 0.1475 0.9295 0.4453; 0.9998 0.5063 0.7165; 0.1546 0.7583 0.7103; 0.1534 0.9277 0.9444; 0.3373 0.0026 0.2274; 0.5046 0.2454 0.2139; 0.3330 0.1854 0.4581; 0.5196 0.4101 0.4597; 0.3327 0.9832 0.6994; 0.5174 0.2403 0.6950; 0.3256 0.1700 0.9470; 0.4898 0.4248 0.9430; 0.3497 0.4904 0.2175; 0.5047 0.7685 0.1907; 0.3465 0.6756 0.4609; 0.5205 0.9104 0.4501; 0.5148 0.7541 0.6966; 0.3386 0.6593 0.9670; 0.4970 0.9048 0.9379; 0.6694 0.0013 0.2071; 0.8342 0.2310 0.1980; 0.6709 0.1612 0.4512; 0.8330 0.4128 0.4498; 0.6690 0.9981 0.7016; 0.8347 0.2384 0.6932; 0.6788 0.1703 0.9392; 0.8282 0.4011 0.9784; 0.8341 0.7661 0.1974; 0.6703 0.6664 0.4528; 0.8353 0.9169 0.4537; 0.6757 0.5162 0.6956; 0.8315 0.7574 0.7064; 0.6575 0.6714 0.9492; 0.8488 0.9295 0.9377", "O": "0.9945 0.5126 0.1803; 0.9981 0.6703 0.9265; 0.3283 0.4980 0.6876; 0.6492 0.4887 0.2114"}}, "run_times": ["one phase's search with PET-MAD, and its r²SCAN+rVV10 relaxations in our DFT code, 6 runs (96 atoms): 788 to 2,524 s each on 8 vCPUs (AMD EPYC, AMD EPYC 9755).", "one route's r²SCAN+rVV10 relaxations and elastic bands in our DFT code, with starts and steps from PET-MAD (96 atoms): 740 s on 8 vCPUs (AMD EPYC 9755).", "r²SCAN+rVV10 single points in our DFT code, with a search for lower electronic states and Bader charges (96 atoms): 849 s on 8 vCPUs (AMD EPYC 9755).", "the phases, bands and saddle relaxed again in r²SCAN, in our DFT code, with steps from PET-MAD (96 atoms): 736 s on 8 vCPUs (AMD EPYC 9755).", "r²SCAN single points in our DFT code, with a search for lower electronic states (96 atoms): 378 s on 8 vCPUs (AMD EPYC 9755).", "the phases, bands and saddle relaxed again in PBEsol, in our DFT code, with steps from PET-MAD (96 atoms): 447 s on 8 vCPUs (AMD EPYC 9755).", "PBEsol single points in our DFT code, with a search for lower electronic states (96 atoms): 79 s on 8 vCPUs (AMD EPYC 9755).", "the phases, bands and saddle relaxed again in LDA, in our DFT code, with steps from PET-MAD (96 atoms): 432 s on 8 vCPUs (AMD EPYC 9755).", "LDA single points in our DFT code, with a search for lower electronic states (96 atoms): 95 s on 8 vCPUs (AMD EPYC 9755).", "HSE06 single points in our DFT code, with a search for lower electronic states (96 atoms): 39 s on one H100."]}